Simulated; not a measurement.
{"formula": "Cs3SrPu2O9", "space_group": "Cm", "property": "magnetic ground state among collinear orders", "method": {"name": "r²SCAN+U (U = 1 eV on Pu)", "program": "dft", "known_error": "Our tests don't give its error for the magnetic order of a compound of Np or Pu, and it can choose the wrong order, or give one to a crystal that really has none."}, "notes": ["The moments are spins alone, and a site's is that within a sphere whose radius is about 0.4 of its atom's shortest bond.", "A label such as Pu1 counts that element's sites, in the structure's order.", "The values with spin–orbit coupling rest on a further run, with no atom moved and the spins started along c. All the others leave it out. A small change in an actinide's spin doesn't show that the coupling matters little.", "The moments on plutonium are the spins alone, without the orbital moment, which opposes the spin and is usually as large or larger. The real moments on plutonium, and their order, may be quite different, or they may vanish.", "With spin–orbit coupling a gap in r²SCAN+U is usually too narrow, so it needn't be nearer the real one than the gap without.", "With a U, an order of the f orbitals can distort a crystal far more than it really does."], "caution": "Some of these results are doubtful; see the notes after them.", "structure": {"cell": {"a": 11.061, "b": 6.261, "c": 7.766, "beta": 90.85}, "sites": [["Cs", "2a", 0, 0, 0], ["Cs", "2a", 0.3309, 0, 0.6826], ["Cs", "2a", 0.6655, 0, 0.3408], ["Sr", "2a", 0.6691, 0, 0.8362], ["Pu", "2a", 0.3337, 0, 0.1846], ["Pu", "2a", 0.9924, 0, 0.5003], ["O", "2a", 0.1933, 0, 0.3268], ["O", "2a", 0.4728, 0, 0.0447], ["O", "2a", 0.8442, 0, 0.6493], ["O", "4b", 0.0703, 0.2178, 0.6447], ["O", "4b", 0.2592, 0.2226, 0.0358], ["O", "4b", 0.4178, 0.2568, 0.3415]], "relaxed_in": "r²SCAN+U (U = 1 eV on Pu)", "starting_structure": "a calculated one from the Alexandria database"}, "values": {"magnetic_order": "ferrimagnetic", "kind_of_order_is_decided_in_this_method": true, "net_moment_μB_per_formula_unit": 1.0, "magnetisation_T": 0.043, "site_moments_μB": {"Pu1": -1.24, "Pu2": 2.1, "O1": 0.06, "O2": 0.08, "O3": -0.06, "O5": 0.1, "O4": -0.13}, "with_spin_orbit": {"sizes_of_spin_moments_μB": {"Pu": {"from": 1.13, "to": 1.91}}, "net_spin_moment_μB_per_formula_unit": 0.92}, "without_it_on_the_same_k_points": {"sizes_of_spin_moments_μB": {"Pu": {"from": 1.24, "to": 2.1}}, "net_spin_moment_μB_per_formula_unit": 1.0}, "list_of_orders": [{"order": "the ground state's order (spins opposed in all of the Pu1–Pu2 pairs at 4.33 Å, all at 4.53 Å, all at 6.43 Å and all at 6.47 Å)", "energy_meV_per_magnetic_atom": -28}, {"order": "spins opposed in all of the Pu1–Pu2 pairs at 4.33 Å, all at 4.53 Å, none at 6.43 Å and none at 6.47 Å", "energy_meV_per_magnetic_atom": -27}, {"order": "spins opposed in all of the Pu1–Pu2 pairs at 4.33 Å, none at 4.53 Å, none at 6.43 Å and all at 6.47 Å", "energy_meV_per_magnetic_atom": -26}, {"order": "spins opposed in all of the Pu1–Pu2 pairs at 4.33 Å, none at 4.53 Å, all at 6.43 Å and none at 6.47 Å", "energy_meV_per_magnetic_atom": -25}, {"order": "parallel spins", "energy_meV_per_magnetic_atom": 0}]}, "ground_state": {"method": "r²SCAN+U", "program": "dft", "energy_above_hull_meV_per_atom": 75}, "notes_on_the_results": {"notes": ["By their coarse meshes of k-points, the list's energies can be several meV off.", "The crystal's relaxation began in space group P-3m1 with 15 atoms in the primitive cell, and didn't keep that symmetry.", "Spins are opposed in all of the Pu1–Pu2 pairs at 4.33 Å and in all at 4.53 Å. The pairs that O bridges at over 140° are Pu–O–Pu at 4.33 Å (177°), all opposed.", "This is the lowest state found from 13 collinear starts. The list's distances and energies, per Pu, are from rougher runs with fewer k-points, on the structure relaxed from parallel spins. With the full k-points, and relaxed only where that promised a gain, this state lies 28 meV per Pu below parallel spins. Relaxing this order promised next to no gain, so its structure is the one to which the parallel start relaxed. The list leaves out further states, from −14.8 up.", "The electrons with a U may settle in several states, and this is the lowest that a search found in this cell. The orbitals with a U have less symmetry than the starting structure, and the atoms were free to follow. A run that starts from free atoms' orbitals, with high parallel spins, ends instead in a metal. That lies 13 meV per atom above the lowest state that a search of the orbitals finds, with both on a starting guess that a learned potential had relaxed and DFT hadn't."]}}